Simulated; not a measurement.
{"formula": "Ti4NbAl", "space_group": "Cmcm", "property": "orbital make-up of the electronic states", "method": {"name": "r²SCAN, with Löwdin's projections of the states", "program": "our DFT code", "known_error": "In our tests on 61 crystals, our DFT code and VASP agreed within 0.05 eV on a centre and 1 point on a share nine times in ten, but another choice of orbitals often changes a share by 10 to 60% of itself, and typically moves a centre by 0.1 eV, or by 0.3 for an early metal's d and 0.7 for a metal's p."}, "notes": ["Our DFT code projects the states on free atoms' orbitals, made orthogonal by Löwdin's method, and our own script averages over energy, so counts and shares are approximate.", "A shell's centre is the mean energy of the middle 80% of its filled states, over all its element's atoms, and its marks are the means around their 10% and 90% points. Its count includes its share of the bonds, so a formally empty shell has one too.", "Energies are from the Fermi level, and states are counted down to −17 eV. A shell may have gaps between its marks, so its centre is a mean and needn't be a level. Weight in a distant band can pull a mark far out, and the centre too.", "Densities of states are of both spins, and are converged to about 5%, except beside narrow peaks and in dips. Those at the Fermi level are averaged over about 0.1 eV, so beside a steep edge they take in its tail.", "The rest of the states lies in shells that aren't named, such as most elements' outer s, or in no orbital, as between the atoms. Most metals' empty p shells aren't projected on, so their neighbours' counts and shares take in part of that weight.", "The remaining notes are on the crystal's structure and ground state.", "r²SCAN can give a metal moments that are too large, or that the real one lacks, and can choose the wrong order."], "structure": {"cell": {"a": 5.548, "b": 15.974, "c": 4.592}, "sites": [["Ti", "8g", 0.2502, 0.0418, 0.25], ["Ti", "8g", 0.2498, 0.2075, 0.25], ["Nb", "4c", 0, 0.8752, 0.25], ["Al", "4c", 0, 0.3767, 0.25]], "relaxed_in": "r²SCAN", "starting_structure": "a calculated one from the Alexandria database"}, "values": {"filled_shells": {"Ti 3d": {"electrons_per_atom": 3.0, "centre_eV": -1.33, "lower_mark_eV": -2.9, "upper_mark_eV": -0.4}, "Nb 4d": {"electrons_per_atom": 4.4, "centre_eV": -1.74, "lower_mark_eV": -3.2, "upper_mark_eV": -0.6}, "Al 3p": {"electrons_per_atom": 2.6, "centre_eV": -2.49, "lower_mark_eV": -4.1, "upper_mark_eV": -0.8}}, "states_at_the_fermi_level_per_eV_per_atom": 0.39, "mean_states_per_eV_per_atom_in_ranges_from_the_fermi_level": {"−1.5 to 0 eV": 1.14, "−0.3 to 0 eV": 0.73, "0 to 0.3 eV": 0.49, "0 to 1.5 eV": 1.06}, "shares_at_the_fermi_level_percent": {"Ti 3d": 68, "Nb 4d": 15, "Al 3p": 7, "the rest": 10}, "states_at_the_fermi_level_per_eV_per_atom_of_its_element": {"Ti 3d": 0.4, "Nb 4d": 0.34, "Al 3p": 0.17}}, "ground_state": {"method": "r²SCAN", "program": "our DFT code", "energy_above_hull_meV_per_atom": 67, "magnetic_order": "antiferromagnetic"}, "notes_on_the_results": {"notes": ["Within 1.5 eV of the Fermi level the density of states, per eV and atom and averaged over about 0.1 eV, is highest (1.73) at +1.35 eV. Within 1.5 eV of the Fermi level it is lowest (0.39) at the Fermi level."]}, "run_times": {"this_property": ["Our DFT code, r²SCAN single point with density of states (12 atoms, 392 k-points, 2,366-point k-mesh for the density of states, spin-polarised): 7.1 min on 16 vCPUs (Intel Xeon)."]}}